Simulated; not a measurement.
{"formula": "Fe5Si3", "space_group": "P6_3/mcm", "property": "relaxed structure and formation energy", "method": {"name": "r²SCAN", "program": "dft", "known_error": "On magnetic metals in our tests, it missed measured formation enthalpies by 0.08 eV per atom and volumes by 2% on average."}, "notes": ["A learned potential took the relaxation's first steps, and DFT finished it. No distortion of lower symmetry was looked for, except any that an order of spins or orbitals brings, so the crystal may be unstable against one.", "The hull is built from a list of measured and predicted phases of these elements, in the same method. Most of those were relaxed by a learned potential and then loosely by DFT, which in a few left the potential's cell as it was.", "In our tests the cohesive energies of 22 transition metals missed by 0.4 eV per atom on average, and a compound carries its elements' errors in proportion.", "The states at the Fermi level are averaged over about 0.1 eV.", "A label such as Fe1 counts that element's sites, in the structure's order.", "The formation energy is relative to ferromagnetic bcc Fe and diamond Si.", "r²SCAN puts the magnetic metals Cr, Fe and Co too low in energy beside many of their compounds, so one that has been made can seem unstable, most of all where that element is among its competing phases. In our tests, the formation energies of CoSb, Co₂P, Zr₂Co, HfCo₂, FeGe, FeSi and Cr₃Si lay about 0.1 to 0.2 eV per atom above measured ones, but those of Pt's alloys with Cr or Fe (CrPt₃, FePt, FePt₃ and Fe₃Pt) lay about as far below.", "r²SCAN can give a metal moments that are too large, or that the real one lacks, and can choose the wrong order."], "caution": "Some of these results are doubtful; see the notes after them.", "structure": {"cell": {"a": 6.72, "c": 4.67}, "sites": [["Fe", "4d", "1/3", "2/3", 0], ["Fe", "6g", 0.2345, 0, 0.25], ["Si", "6g", 0.6012, 0, 0.25]], "relaxed_in": "r²SCAN", "before_relaxation": {"source": "a measured one from the Crystallography Open Database", "space_group": "P6_3/mcm", "cell": {"a": 6.742, "c": 4.708}, "sites": [["Fe", "4d", "1/3", "2/3", 0], ["Fe", "6g", 0.23, 0, 0.25], ["Si", "6g", 0.6, 0, 0.25]]}}, "values": {"formation_energy_eV_per_atom": -0.241, "energy_above_hull_meV_per_atom": 6, "cohesive_energy_eV_per_atom": 4.91, "band_gap_eV": 0.0, "states_at_fermi_level_per_eV_per_atom": 0.56, "unenhanced_sommerfeld_coefficient_mJ_per_K2_per_mol_of_atoms": 1.31, "density_g_per_cm3": 6.61, "volume_Å3_per_atom": 11.42, "magnetic_order": "antiferromagnetic", "kind_of_order_is_decided_in_this_method": true, "net_moment_μB_per_formula_unit": 0.0, "dimensions_of_bonding": 3, "is_polar": false, "nearest_neighbours_Å": {"Fe–Si": 2.33, "Fe–Fe": 2.34}, "neighbours": {"Fe1": "8 Fe (2 at 2.34 and 6 at 2.88 Å) and 6 Si at 2.36 Å", "Fe2": "5 Si (2 at 2.33, 1 at 2.46 and 2 at 2.58 Å) and 10 Fe (2 at 2.73, 4 at 2.82 and 4 at 2.88 Å)", "Si": "9 Fe at 2.33 to 2.58 Å and 2 Si at 2.70 Å"}, "lowest_mixture_of_other_formulas": [{"formula": "Fe3Si", "space_group": "Pm-3n", "share_of_atoms": 0.5, "formation_energy_eV_per_atom": -0.217, "structure_is_from": "our own calculations"}, {"formula": "FeSi", "space_group": "P2_13", "share_of_atoms": 0.5, "formation_energy_eV_per_atom": -0.276, "structure_is_from": "the Materials Project"}], "energy_above_that_mixture_meV_per_atom": 6}, "measured": ["Measured at an unlisted temperature: a = 6.742 Å and c = 4.708 Å (Weill, Nature 152, 413, 1943; COD 9009219). Cells that old were often given in kX units, and so may be 0.2% too short. The relaxed volume is 1.4% smaller. In the measured cell, the relaxed fractional coordinates put every atom within 0.03 Å of its measured place.", "The measured magnetic order is ferromagnetic, on a rapidly quenched bulk sample (Skomski et al., Journal of Magnetism and Magnetic Materials, 2018).", "The measured Curie temperature is about 380 K (quoted by Skomski et al., Journal of Magnetism and Magnetic Materials, 2018).", "The measured isotropic Young's modulus is 225 GPa, at 0 °C, by flexural vibrations, on a textured polycrystal (Andreyeva and Gel'd, Izvestiya Vysshikh Uchebnykh Zavedeniy. Chernaya Metallurgiya, 1965). In a magnet, the spins and their domains can soften a measured modulus.", "The measured mean linear thermal expansion is 13 × 10⁻⁶/K, from a linear fit between 20 and 600 °C, at 0 °C, by dilatometry, on a textured polycrystal (Andreyeva and Gel'd, Izvestiya Vysshikh Uchebnykh Zavedeniy. Chernaya Metallurgiya, 1965).", "A real order can be non-collinear, or repeat over a longer distance than any of the few arrangements that are calculated.", "Measured: band gap 0 eV (metallic, no gap).", "Measured: density 6.46 g/cm³ (Mn5Si3 type).", "Measured: density 6.55 g/cm³ (hexagonal).", "Measured: density 6.474 g/cm³ (X-ray).", "Measured: formation enthalpy -245 kJ/mol (298 K).", "Measured: formation enthalpy -244.8 kJ/mol.", "Measured: saturation moment per atom 0.606 μB (D8_8 (Mn5Si3 type), 0 K).", "Measured: volume 11.58 Å³/atom (diffraction)."], "notes_on_the_results": {"notes": ["The Fe₃Si in the mixture lies 15 meV per atom below a measured form, which is in space group Fm-3m (COD 9015475).", "Another structure of this formula, one from Alexandria in space group Cmmm, lies 33 meV per atom above the crystal.", "The relaxed crystal is itself among the listed phases, one from the Materials Project, and the Materials Project or the COD lists a sample in its space group.", "In its magnetic order, a distortion strains the crystal by up to 1.2% and shifts atoms by up to 0.09 Å, which is averaged out in the structure that is given."]}, "run_times": {"relaxation_and_ground_state": ["r²SCAN single point, 8 runs (16 atoms): from 20 s (324 k-points, light settings) to 1.8 min (288 k-points, spin-polarised, light settings) on 4 vCPUs (Intel Xeon), summing to 9.2 min.", "r²SCAN single point, 15 runs (spin-polarised): from 35 s (32 atoms, 162 k-points, light settings) to 3.8 min (16 atoms, 324 k-points, light settings) on 16 vCPUs, summing to 22 min.", "r²SCAN single point (32 atoms, 162 k-points, spin-polarised, light settings): 4.8 min on 32 vCPUs (AMD EPYC).", "r²SCAN relaxation, 5 runs (spin-polarised): from 2.0 min (16 atoms, 288 k-points, 5 steps) to 5.5 min (32 atoms, 120 k-points, 14 steps) on 16 vCPUs, summing to 18 min.", "r²SCAN single point, with its SCF unconverged (32 atoms, 162 k-points, spin-polarised, light settings): 3.1 min on 16 vCPUs (AMD EPYC).", "r²SCAN single point with band energies (32 atoms, 352 k-points, bands at 130 k-points, spin-polarised): 6.0 min on 16 vCPUs (Intel Xeon).", "Together these used 16 vCPU-hours."]}}